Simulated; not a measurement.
{"material": "amorphous Ta₂O₅ on SiGe", "family": "amorphous insulators on silicon, germanium and other cubic channels", "design": {"channel": "SiGe", "host": "Ta", "guest": null, "share": 0.1, "nitrogen": 0}, "what": "one periodic stack of amorphous Ta₂O₅ and SiGe(001), with two interfaces", "formula": "Ta32Ge44O96Si44", "method": "A stack is periodic, with two abrupt interfaces on SiGe(001), and has no native oxide, interlayer, hydrogen or fixed charge. The insulator has just enough extra anions to take the electrons of the faces' cut bonds. The channel is an unstrained, ordered cell of eight atoms, and not a random alloy. The insulator was melted and quenched between the faces by the learned potential PET-MAD, with every mass set to 25 u, under restraints that keep the channel whole, its back bonds free of anions, the anions apart and the film unpolarised. Then r²SCAN relaxed it for up to about eight steps at one k-point, with the channel's inner planes held, and lined up the two sides by the potentials at their atoms. The insulator's edges are medians over 6 cells of the glass alone, which PET-MAD quenched and r²SCAN relaxed. They are from PBE0 with 1/ε∞ of exact exchange, in one snapshot of PET-MAD's zero-point and 300 K vibrations. The channel's edges are HSE06's at r²SCAN's lattice, with the valence edge raised as spin–orbit coupling raises r²SCAN's. The code is our DFT code, but for the channel's lattice and spin–orbit shift and the glass's ε∞, which are VASP's.", "check_against_measurements": {"summary": "This method failed its check, against internal photoemission from one group on 12 channels and photoemission from seven groups on silicon. Between channels, a change in the insulator's conduction edge over the channel's valence edge was 0.68 eV off (root mean square), where 0.5 was allowed and predicting no change gives 0.70. A change of insulator was 0.69 eV off for electrons, against 0.64, and 0.87 for holes, against 0.92. Without silica, both were about twice as far off as predicting no change. Against internal photoemission, the conduction edges of insulators other than silica lay 0.5 eV too low on silicon, on average, and 0.5 eV too high on germanium. Barriers for holes were 0.7 eV too high on average, and Al₂O₃'s and HfO₂'s on silicon 0.9 to 2.3 eV too high. Nine of the alloy channels weren't compared, SiGe among them. The channel's gap, which the barrier for electrons subtracts, is unchecked, as are the density, the permittivity and the bonds.", "properties": {}}, "caveats": ["The potential feels no long-range field, and it sets where the ions near the interface end up, and so the interface's dipole. Melting eight pairs again in r²SCAN moved their mean barriers by up to 0.7 eV, and the standard errors leave that out.", "A stack has a gap if r²SCAN gives it over 0.3 eV at its one k-point. The others are averaged in, and the mean is unsound if they are the majority.", "By our own rule, a cell is partly crystallised if its cations' strongest Bragg peak is over half a perfect crystal's. Glassy ones have 0.15 to 0.4 of it, and some lie between.", "The hybrid's gaps of these glasses can miss those of real films by about 2 eV either way. Silica's is 9.9 eV against a measured 8.9 (Afanas'ev and Stesmans, 2000)."], "this_stack": {"electron_barrier_ev": 1.869, "hole_barrier_ev": 2.929, "r2scan_gap_at_one_k_point_ev": 1.045}, "mean_of_all_stacks": {"electron_barrier_ev": 0.824, "hole_barrier_ev": 3.975, "percent_with_a_gap": 80.0}, "partly_crystallised": false, "strongest_bragg_peak_of_the_cations": 0.236, "mean_atom_of_the_channel_faces": {"bonds_to_insulator_anions": 2.0, "bonds_to_insulator_cations": 0.0, "bonds_along_the_face": 0.0, "share_with_under_four_bonds": 0.0}, "largest_force_left_ev_angstrom": 0.034, "quench_ps": 13.8, "structure_from_learned_potential": {"lattice_angstrom": [[11.106, 0.0, 0.0], [0.0, 11.106, 0.0], [0.0, 0.0, 33.086]], "sites_fractional": [["Si", 0.0327, 0.0191, 0.4191], ["Ge", 0.2336, 0.2362, 0.4182], ["Si", 0.957, 0.4687, 0.4224], ["Ge", 0.2788, 0.7919, 0.4187], ["Si", 0.495, 0.9918, 0.421], ["Ge", 0.7449, 0.2491, 0.4154], ["Si", 0.5163, 0.5086, 0.416], ["Ge", 0.7314, 0.7139, 0.4204], ["Si", 0.1111, 0.3774, 0.3806], ["Ge", 0.3821, 0.1222, 0.3777], ["Si", 0.127, 0.8819, 0.3752], ["Ge", 0.3768, 0.6265, 0.3791], ["Si", 0.6163, 0.3729, 0.3737], ["Ge", 0.8792, 0.113, 0.3788], ["Si", 0.6191, 0.8686, 0.3803], ["Ge", 0.88, 0.6171, 0.3767], ["Si", 0.0005, 0.2483, 0.3367], ["Ge", 0.2503, 0.0055, 0.3342], ["Si", 0.0034, 0.749, 0.3366], ["Ge", 0.2415, 0.5006, 0.3383], ["Si", 0.4985, 0.2464, 0.3346], ["Ge", 0.744, 0.9931, 0.3374], ["Si", 0.5021, 0.748, 0.3361], ["Ge", 0.7472, 0.5001, 0.3344], ["Si", 0.1223, 0.125, 0.2937], ["Ge", 0.3778, 0.375, 0.2937], ["Si", 0.1223, 0.625, 0.2937], ["Ge", 0.3778, 0.875, 0.2937], ["Si", 0.6223, 0.125, 0.2937], ["Ge", 0.8778, 0.375, 0.2937], ["Si", 0.6223, 0.625, 0.2937], ["Ge", 0.8778, 0.875, 0.2937], ["Si", 0.0027, 0.0, 0.2518], ["Ge", 0.2472, 0.25, 0.2518], ["Si", 0.0027, 0.5, 0.2518], ["Ge", 0.2472, 0.75, 0.2518], ["Si", 0.5027, 0.0, 0.2518], ["Ge", 0.7472, 0.25, 0.2518], ["Si", 0.5027, 0.5, 0.2518], ["Ge", 0.7472, 0.75, 0.2518], ["Si", 0.1223, 0.375, 0.2098], ["Ge", 0.3778, 0.125, 0.2098], ["Si", 0.1223, 0.875, 0.2098], ["Ge", 0.3778, 0.625, 0.2098], ["Si", 0.6223, 0.375, 0.2098], ["Ge", 0.8778, 0.125, 0.2098], ["Si", 0.6223, 0.875, 0.2098], ["Ge", 0.8778, 0.625, 0.2098], ["Si", 0.0027, 0.25, 0.1678], ["Ge", 0.2472, 0.0, 0.1678], ["Si", 0.0027, 0.75, 0.1678], ["Ge", 0.2472, 0.5, 0.1678], ["Si", 0.5027, 0.25, 0.1678], ["Ge", 0.7472, 0.0, 0.1678], ["Si", 0.5027, 0.75, 0.1678], ["Ge", 0.7472, 0.5, 0.1678], ["Si", 0.1223, 0.125, 0.1259], ["Ge", 0.3778, 0.375, 0.1259], ["Si", 0.1223, 0.625, 0.1259], ["Ge", 0.3778, 0.875, 0.1259], ["Si", 0.6223, 0.125, 0.1259], ["Ge", 0.8778, 0.375, 0.1259], ["Si", 0.6223, 0.625, 0.1259], ["Ge", 0.8778, 0.875, 0.1259], ["Si", 0.0033, 0.0012, 0.0836], ["Ge", 0.2455, 0.2518, 0.0864], ["Si", 0.0044, 0.5003, 0.0836], ["Ge", 0.2498, 0.7484, 0.0816], ["Si", 0.5059, 0.9986, 0.0835], ["Ge", 0.7496, 0.2467, 0.0814], ["Si", 0.504, 0.5019, 0.0829], ["Ge", 0.7482, 0.7492, 0.0848], ["Si", 0.1262, 0.3742, 0.0427], ["Ge", 0.381, 0.133, 0.0472], ["Si", 0.1203, 0.8754, 0.0417], ["Ge", 0.3905, 0.6331, 0.0379], ["Si", 0.6217, 0.3743, 0.0409], ["Ge", 0.8906, 0.1288, 0.0384], ["Si", 0.6266, 0.8721, 0.0412], ["Ge", 0.8858, 0.6324, 0.0439], ["Si", 0.0461, 0.2287, 0.9979], ["Ge", 0.2458, 0.0179, 0.0061], ["Si", 0.9823, 0.772, 0.9992], ["Ge", 0.2697, 0.4843, 0.0015], ["Si", 0.4697, 0.2744, 0.0031], ["Ge", 0.7756, 0.9755, 0.0004], ["Si", 0.5459, 0.7283, 0.995], ["Ge", 0.7482, 0.514, 0.0044], ["Ta", 0.0846, 0.8497, 0.4981], ["O", 0.4917, 0.4849, 0.5275], ["Ta", 0.7392, 0.876, 0.8166], ["O", 0.7234, 0.0082, 0.6999], ["O", 0.2756, 0.4508, 0.808], ["O", 0.3996, 0.3191, 0.6296], ["Ta", 0.2338, 0.9264, 0.7066], ["Ta", 0.9033, 0.2691, 0.6686], ["O", 0.2225, 0.2064, 0.7822], ["O", 0.4425, 0.8335, 0.8738], ["O", 0.5405, 0.5488, 0.7508], ["O", 0.2145, 0.3171, 0.6991], ["O", 0.5555, 0.1778, 0.6812], ["O", 0.5207, 0.9293, 0.7415], ["O", 0.2334, 0.0248, 0.8846], ["Ta", 0.8629, 0.6652, 0.6772], ["O", 0.0967, 0.2398, 0.8556], ["O", 0.3885, 0.8986, 0.4373], ["O", 0.979, 0.744, 0.5177], ["O", 0.8928, 0.2504, 0.8013], ["O", 0.2158, 0.5316, 0.9537], ["Ta", 0.6175, 0.1316, 0.9269], ["O", 0.5845, 0.9852, 0.8163], ["O", 0.7103, 0.3729, 0.7636], ["O", 0.6064, 0.7813, 0.7963], ["O", 0.6357, 0.1827, 0.8721], ["O", 0.7127, 0.271, 0.9415], ["Ta", 0.1456, 0.5523, 0.557], ["O", 0.6152, 0.6046, 0.4306], ["Ta", 0.1781, 0.6168, 0.697], ["O", 0.4864, 0.6082, 0.8784], ["Ta", 0.863, 0.3328, 0.9257], ["O", 0.1745, 0.9252, 0.6382], ["O", 0.5078, 0.1887, 0.9658], ["O", 0.1795, 0.7104, 0.5743], ["Ta", 0.5251, 0.7404, 0.6336], ["O", 0.5759, 0.0772, 0.4468], ["O", 0.0679, 0.0367, 0.8246], ["Ta", 0.2421, 0.8776, 0.5921], ["O", 0.5404, 0.1662, 0.5984], ["O", 0.3794, 0.7119, 0.8052], ["O", 0.4662, 0.6448, 0.6753], ["O", 0.8222, 0.0226, 0.834], ["Ta", 0.8883, 0.9609, 0.714], ["O", 0.0692, 0.9578, 0.7196], ["O", 0.3702, 0.0093, 0.8185], ["O", 0.6798, 0.8562, 0.8734], ["O", 0.2078, 0.5203, 0.6532], ["O", 0.2496, 0.7656, 0.6885], ["O", 0.9972, 0.9461, 0.4607], ["O", 0.885, 0.3717, 0.7108], ["O", 0.9716, 0.5339, 0.4648], ["O", 0.5605, 0.6458, 0.5888], ["O", 0.847, 0.7488, 0.8305], ["Ta", 0.8585, 0.6014, 0.5093], ["O", 0.9878, 0.5249, 0.5444], ["O", 0.8713, 0.4319, 0.8811], ["O", 0.0028, 0.2956, 0.9573], ["O", 0.859, 0.3614, 0.4253], ["O", 0.057, 0.3948, 0.7635], ["O", 0.1499, 0.9295, 0.5416], ["O", 0.1431, 0.1268, 0.985], ["Ta", 0.3722, 0.1787, 0.5873], ["O", 0.4045, 0.3487, 0.746], ["O", 0.8294, 0.466, 0.9623], ["O", 0.5449, 0.216, 0.794], ["O", 0.2448, 0.589, 0.8735], ["O", 0.598, 0.4241, 0.6754], ["O", 0.3744, 0.3712, 0.9855], ["Ta", 0.3708, 0.5708, 0.8356], ["O", 0.7415, 0.4736, 0.5094], ["O", 0.3625, 0.2143, 0.8534], ["O", 0.8794, 0.8641, 0.9827], ["O", 0.2712, 0.2935, 0.4663], ["O", 0.8907, 0.8386, 0.6757], ["O", 0.3343, 0.9643, 0.9657], ["O", 0.8917, 0.1843, 0.8946], ["O", 0.5039, 0.4541, 0.8245], ["O", 0.6827, 0.6965, 0.6627], ["O", 0.7645, 0.6481, 0.5542], ["O", 0.7591, 0.2544, 0.6403], ["O", 0.2228, 0.1909, 0.6145], ["Ta", 0.9417, 0.1401, 0.842], ["O", 0.3645, 0.0186, 0.6878], ["Ta", 0.5038, 0.1268, 0.839], ["O", 0.0384, 0.3181, 0.6399], ["O", 0.832, 0.904, 0.7633], ["Ta", 0.5516, 0.0098, 0.6928], ["Ta", 0.2142, 0.3423, 0.644], ["O", 0.4486, 0.4374, 0.4517], ["Ta", 0.61, 0.5687, 0.7014], ["O", 0.3772, 0.7909, 0.6103], ["Ta", 0.6378, 0.522, 0.5553], ["Ta", 0.5427, 0.3822, 0.7763], ["Ta", 0.8844, 0.393, 0.7708], ["Ta", 0.2314, 0.3646, 0.76], ["O", 0.2473, 0.5398, 0.7383], ["O", 0.8979, 0.5817, 0.6342], ["O", 0.5245, 0.783, 0.9494], ["O", 0.1963, 0.4259, 0.5869], ["Ta", 0.5799, 0.7387, 0.8957], ["O", 0.0478, 0.7056, 0.9626], ["O", 0.8719, 0.521, 0.8074], ["O", 0.3445, 0.0137, 0.5775], ["O", 0.0152, 0.6409, 0.7069], ["O", 0.1283, 0.1203, 0.433], ["O", 0.3687, 0.2692, 0.5393], ["O", 0.4825, 0.0452, 0.9018], ["Ta", 0.8633, 0.601, 0.8596], ["Ta", 0.4516, 0.8736, 0.7921], ["O", 0.3011, 0.8885, 0.7559], ["O", 0.0082, 0.6382, 0.8857], ["Ta", 0.3624, 0.399, 0.5005], ["O", 0.1976, 0.7686, 0.466], ["O", 0.9297, 0.1233, 0.6927], ["Ta", 0.2122, 0.1379, 0.8358], ["O", 0.7913, 0.7112, 0.4695], ["O", 0.6405, 0.4013, 0.5928], ["O", 0.237, 0.7909, 0.9185], ["O", 0.5593, 0.9056, 0.648], ["O", 0.7116, 0.0151, 0.9523], ["Ta", 0.5846, 0.2875, 0.6376], ["O", 0.7751, 0.5781, 0.7187], ["Ta", 0.3428, 0.9304, 0.9094], ["O", 0.7246, 0.6334, 0.8904], ["O", 0.6409, 0.6217, 0.9849], ["O", 0.2415, 0.5145, 0.5103], ["Ta", 0.1525, 0.6482, 0.9183]]}, "structure_after_r2scan": {"lattice_angstrom": [[11.106, 0.0, 0.0], [0.0, 11.106, 0.0], [0.0, 0.0, 33.086]], "sites_fractional": [["Si", 0.0334, 0.0161, 0.4184], ["Ge", 0.2259, 0.2366, 0.4179], ["Si", 0.9357, 0.4436, 0.4232], ["Ge", 0.3019, 0.8151, 0.4202], ["Si", 0.5158, 0.013, 0.4142], ["Ge", 0.7264, 0.2278, 0.4091], ["Si", 0.5176, 0.5135, 0.4168], ["Ge", 0.7346, 0.7128, 0.421], ["Si", 0.102, 0.3725, 0.3815], ["Ge", 0.3789, 0.1323, 0.377], ["Si", 0.1343, 0.8806, 0.3764], ["Ge", 0.3785, 0.6339, 0.3809], ["Si", 0.6123, 0.3742, 0.3735], ["Ge", 0.8802, 0.1093, 0.3775], ["Si", 0.6288, 0.8684, 0.3795], ["Ge", 0.8782, 0.6089, 0.3785], ["Si", 0.9985, 0.2461, 0.3358], ["Ge", 0.2515, 0.0062, 0.3341], ["Si", 0.0039, 0.7456, 0.3378], ["Ge", 0.2393, 0.5016, 0.3398], ["Si", 0.4975, 0.2498, 0.3332], ["Ge", 0.747, 0.9917, 0.3354], ["Si", 0.5036, 0.7502, 0.3361], ["Ge", 0.7454, 0.4982, 0.3341], ["Si", 0.1223, 0.125, 0.2937], ["Ge", 0.3778, 0.375, 0.2937], ["Si", 0.1223, 0.625, 0.2937], ["Ge", 0.3778, 0.875, 0.2937], ["Si", 0.6223, 0.125, 0.2937], ["Ge", 0.8778, 0.375, 0.2937], ["Si", 0.6223, 0.625, 0.2937], ["Ge", 0.8778, 0.875, 0.2937], ["Si", 0.0027, 0.0, 0.2518], ["Ge", 0.2472, 0.25, 0.2518], ["Si", 0.0027, 0.5, 0.2518], ["Ge", 0.2472, 0.75, 0.2518], ["Si", 0.5027, 0.0, 0.2518], ["Ge", 0.7472, 0.25, 0.2518], ["Si", 0.5027, 0.5, 0.2518], ["Ge", 0.7472, 0.75, 0.2518], ["Si", 0.1223, 0.375, 0.2098], ["Ge", 0.3778, 0.125, 0.2098], ["Si", 0.1223, 0.875, 0.2098], ["Ge", 0.3778, 0.625, 0.2098], ["Si", 0.6223, 0.375, 0.2098], ["Ge", 0.8778, 0.125, 0.2098], ["Si", 0.6223, 0.875, 0.2098], ["Ge", 0.8778, 0.625, 0.2098], ["Si", 0.0027, 0.25, 0.1678], ["Ge", 0.2472, 0.0, 0.1678], ["Si", 0.0027, 0.75, 0.1678], ["Ge", 0.2472, 0.5, 0.1678], ["Si", 0.5027, 0.25, 0.1678], ["Ge", 0.7472, 0.0, 0.1678], ["Si", 0.5027, 0.75, 0.1678], ["Ge", 0.7472, 0.5, 0.1678], ["Si", 0.1223, 0.125, 0.1259], ["Ge", 0.3778, 0.375, 0.1259], ["Si", 0.1223, 0.625, 0.1259], ["Ge", 0.3778, 0.875, 0.1259], ["Si", 0.6223, 0.125, 0.1259], ["Ge", 0.8778, 0.375, 0.1259], ["Si", 0.6223, 0.625, 0.1259], ["Ge", 0.8778, 0.875, 0.1259], ["Si", 0.0009, 0.0024, 0.0836], ["Ge", 0.245, 0.2525, 0.0866], ["Si", 0.0038, 0.5002, 0.0842], ["Ge", 0.2489, 0.7492, 0.0822], ["Si", 0.5048, 0.9989, 0.0841], ["Ge", 0.7487, 0.2469, 0.0821], ["Si", 0.5018, 0.5029, 0.083], ["Ge", 0.7483, 0.7484, 0.0852], ["Si", 0.1242, 0.3748, 0.0428], ["Ge", 0.379, 0.1311, 0.0472], ["Si", 0.1184, 0.8748, 0.0423], ["Ge", 0.3854, 0.6334, 0.0376], ["Si", 0.6195, 0.3726, 0.0417], ["Ge", 0.8855, 0.1292, 0.0377], ["Si", 0.6246, 0.8712, 0.0419], ["Ge", 0.8841, 0.6292, 0.0439], ["Si", 0.0421, 0.2297, 0.999], ["Ge", 0.2404, 0.0182, 0.0071], ["Si", 0.9807, 0.7703, 0.0005], ["Ge", 0.2662, 0.4841, 0.0014], ["Si", 0.4672, 0.2747, 0.0041], ["Ge", 0.7725, 0.9719, 0.0013], ["Si", 0.5438, 0.7266, 0.9969], ["Ge", 0.7451, 0.5105, 0.0053], ["Ta", 0.0879, 0.8498, 0.4959], ["O", 0.4784, 0.5006, 0.5265], ["Ta", 0.7322, 0.874, 0.8154], ["O", 0.7154, 0.0168, 0.6993], ["O", 0.2726, 0.4539, 0.8062], ["O", 0.3894, 0.3276, 0.6274], ["Ta", 0.2247, 0.9348, 0.7046], ["Ta", 0.8944, 0.2785, 0.6675], ["O", 0.2205, 0.2088, 0.7811], ["O", 0.4331, 0.8329, 0.8762], ["O", 0.5298, 0.5525, 0.7486], ["O", 0.2122, 0.3245, 0.697], ["O", 0.5474, 0.189, 0.6802], ["O", 0.5139, 0.9418, 0.7396], ["O", 0.2267, 0.03, 0.8848], ["Ta", 0.8523, 0.6712, 0.6762], ["O", 0.0916, 0.2431, 0.8537], ["O", 0.4157, 0.924, 0.4376], ["O", 0.0132, 0.7123, 0.5116], ["O", 0.886, 0.2452, 0.8002], ["O", 0.216, 0.5322, 0.9528], ["Ta", 0.6127, 0.1266, 0.9283], ["O", 0.5782, 0.9882, 0.8154], ["O", 0.7066, 0.3795, 0.7647], ["O", 0.6, 0.7872, 0.792], ["O", 0.6306, 0.1833, 0.8741], ["O", 0.7177, 0.2565, 0.945], ["Ta", 0.1297, 0.5652, 0.5548], ["O", 0.6169, 0.6067, 0.4336], ["Ta", 0.165, 0.624, 0.6972], ["O", 0.4769, 0.6081, 0.8787], ["Ta", 0.859, 0.3295, 0.9263], ["O", 0.1641, 0.9343, 0.6385], ["O", 0.5053, 0.1884, 0.9669], ["O", 0.1673, 0.7166, 0.5782], ["Ta", 0.519, 0.754, 0.631], ["O", 0.6129, 0.1129, 0.433], ["O", 0.065, 0.0367, 0.8244], ["Ta", 0.2286, 0.8846, 0.592], ["O", 0.529, 0.1715, 0.5978], ["O", 0.3743, 0.7188, 0.8047], ["O", 0.4567, 0.6609, 0.6731], ["O", 0.8173, 0.0188, 0.8345], ["Ta", 0.8803, 0.9685, 0.7129], ["O", 0.0617, 0.9679, 0.719], ["O", 0.3646, 0.0118, 0.8183], ["O", 0.6684, 0.8519, 0.8713], ["O", 0.1956, 0.5288, 0.6533], ["O", 0.2388, 0.7723, 0.6887], ["O", 0.9923, 0.9413, 0.4595], ["O", 0.8775, 0.3775, 0.7108], ["O", 0.9548, 0.509, 0.4657], ["O", 0.5538, 0.6617, 0.5857], ["O", 0.8354, 0.7442, 0.8293], ["Ta", 0.8556, 0.5944, 0.5085], ["O", 0.9718, 0.5185, 0.5474], ["O", 0.8581, 0.4293, 0.8813], ["O", 0.999, 0.2975, 0.9584], ["O", 0.8351, 0.3385, 0.4303], ["O", 0.0535, 0.3908, 0.7628], ["O", 0.1297, 0.9295, 0.5424], ["O", 0.1389, 0.128, 0.986], ["Ta", 0.3615, 0.1868, 0.5848], ["O", 0.4018, 0.3489, 0.7451], ["O", 0.8196, 0.4635, 0.9616], ["O", 0.541, 0.2242, 0.7964], ["O", 0.236, 0.5941, 0.8717], ["O", 0.5821, 0.4332, 0.6732], ["O", 0.3728, 0.3716, 0.9865], ["Ta", 0.3635, 0.5765, 0.8343], ["O", 0.7292, 0.4765, 0.5084], ["O", 0.3573, 0.2152, 0.8538], ["O", 0.878, 0.8621, 0.9839], ["O", 0.2629, 0.3027, 0.465], ["O", 0.883, 0.8453, 0.6752], ["O", 0.3276, 0.9642, 0.9661], ["O", 0.8926, 0.1821, 0.8944], ["O", 0.5011, 0.4635, 0.8233], ["O", 0.6744, 0.7054, 0.66], ["O", 0.7607, 0.6517, 0.5522], ["O", 0.7489, 0.2671, 0.639], ["O", 0.2116, 0.2029, 0.6112], ["Ta", 0.9364, 0.1368, 0.8415], ["O", 0.3579, 0.0243, 0.6858], ["Ta", 0.5001, 0.1285, 0.8401], ["O", 0.031, 0.3268, 0.6394], ["O", 0.8261, 0.9098, 0.7623], ["Ta", 0.5446, 0.0209, 0.6905], ["Ta", 0.2061, 0.3533, 0.6417], ["O", 0.4461, 0.4416, 0.4517], ["Ta", 0.5954, 0.5782, 0.699], ["O", 0.3696, 0.806, 0.6092], ["Ta", 0.6266, 0.5323, 0.5532], ["Ta", 0.5389, 0.3879, 0.7758], ["Ta", 0.8827, 0.3904, 0.7711], ["Ta", 0.2295, 0.3665, 0.7579], ["O", 0.2351, 0.5437, 0.7377], ["O", 0.8913, 0.5845, 0.6344], ["O", 0.5212, 0.7786, 0.951], ["O", 0.1885, 0.4439, 0.5856], ["Ta", 0.5708, 0.737, 0.8964], ["O", 0.0449, 0.7006, 0.9644], ["O", 0.8742, 0.5178, 0.8077], ["O", 0.3283, 0.0227, 0.575], ["O", 0.0018, 0.6463, 0.7077], ["O", 0.1289, 0.1153, 0.4346], ["O", 0.3627, 0.2794, 0.5373], ["O", 0.4752, 0.0458, 0.902], ["Ta", 0.8559, 0.5975, 0.8601], ["Ta", 0.4444, 0.8816, 0.7892], ["O", 0.295, 0.8976, 0.7539], ["O", 0.9979, 0.6372, 0.8871], ["Ta", 0.351, 0.4105, 0.4991], ["O", 0.2256, 0.8001, 0.4689], ["O", 0.9198, 0.132, 0.6911], ["Ta", 0.2077, 0.1413, 0.8349], ["O", 0.8, 0.716, 0.47], ["O", 0.6256, 0.4117, 0.591], ["O", 0.2248, 0.794, 0.9187], ["O", 0.5558, 0.9184, 0.6454], ["O", 0.7027, 0.0052, 0.9533], ["Ta", 0.5756, 0.2962, 0.6354], ["O", 0.7603, 0.5851, 0.7164], ["Ta", 0.3336, 0.9331, 0.9097], ["O", 0.7168, 0.6328, 0.8902], ["O", 0.6388, 0.6203, 0.9873], ["O", 0.2294, 0.5259, 0.5085], ["Ta", 0.1464, 0.6486, 0.9184]]}, "definitions": "The barrier for holes is the channel's valence edge less the insulator's, and that for electrons is the insulator's conduction edge less the channel's. By our own rule, the glass's valence edge passes over one filled level for every 20 anions, which in oxides usually puts it 0.2 to 0.7 eV under the highest, and with nitrogen can put it further. Its conduction edge passes over up to as many empty levels that are spread over fewer than ten atoms.", "run_times": ["r²SCAN and HSE06 on the channel's crystal in our DFT code (8 atoms): 40 s on 16 vCPUs (AMD EPYC).", "melt, quench and vibrations of the glass with PET-MAD, 6 runs (98 atoms): 900 to 1,981 s each on 4 vCPUs (AMD EPYC, Intel Xeon).", "r²SCAN relaxation of the glass in our DFT code, 6 runs (98 atoms): 135 to 507 s each on 16 vCPUs (AMD EPYC, Intel Xeon).", "levels of the glass in our DFT code, once with HSE06 and twice with dielectric-dependent PBE0, 6 runs (98 atoms): 205 to 414 s each on 16 vCPUs (AMD EPYC).", "melt and quench of the insulator on the channel with PET-MAD, 10 runs (216 atoms): 1,024 to 3,684 s each on 16 vCPUs (AMD EPYC).", "r²SCAN relaxation of the stack in our DFT code, 10 runs (216 atoms): 202 to 468 s each on 16 vCPUs (AMD EPYC, Intel Xeon)."]}